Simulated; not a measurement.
{"formula": "Y6PtO12", "space_group": "R-3", "property": "Bader charges", "method": {"name": "r²SCAN, with Bader's analysis of the density", "program": "our DFT code", "known_error": "In our tests on over 100 crystals, our DFT code's and VASP's mean charges of an element differed by 0.01 e in the median, and by about 0.3 e at most, in perchlorates, where our DFT code's match a calculation with all the electrons."}, "notes": ["Sites are numbered by element in the order of the structure's list, and are given only where an element's atoms differ by 0.05 e or more.", "A range is over the atoms of one site, which the magnetic order or its distortion makes unlike.", "A Bader charge is not an oxidation state: in a salt it's usually smaller, and in an alloy it also counts how the atoms share the space.", "Our own script averages the atoms' charges, and gives any maximum of the density on a bond between two like atoms of a non-metal or metalloid to those atoms.", "Electrons between the atoms, as in an electride, count as an atom's unless the density has a maximum there.", "The values leave out spin–orbit coupling.", "The remaining notes are on the crystal's structure and ground state.", "The ground state's two gaps alone don't show whether spin–orbit coupling has inverted the bands.", "Without a U, r²SCAN can turn an insulating oxide or halide with moments into a metal.", "The magnetic orders were compared without spin–orbit coupling, which is strong on Pt, and can change which is lowest.", "r²SCAN can give a metal moments that are too large, or that the real one lacks, and can choose the wrong order."], "caution": "The crystal's structure or ground state is in some doubt; see the notes after the results.", "structure": {"cell": {"a": 9.763, "c": 9.33}, "sites": [["Y", "18f", 0.0432, 0.2549, 0.6449], ["Pt", "3a", 0, 0, 0], ["O", "18f", 0.033, 0.2241, 0.4012], ["O", "18f", 0.0429, 0.1896, 0.8896]], "relaxed_in": "r²SCAN", "starting_structure": "a calculated one from the Alexandria database"}, "values": {"mean_charges_e": {"Y": 2.23, "Pt": 1.98, "O": -1.28}, "charges_of_unlike_sites_e": {"O1": -1.43, "O2": {"from": -1.16, "to": -1.1}}, "mean_basin_volumes_Å3": {"Y": 12.4, "Pt": 11.8, "O": 14.2}}, "ground_state": {"method": "r²SCAN", "program": "our DFT code", "energy_above_hull_meV_per_atom": 49, "magnetic_order": "ferromagnetic", "kind_of_order_is_decided_in_this_method": false}, "notes_on_the_results": {"notes": ["The remaining notes are on the crystal's structure and ground state.", "The magnetic order is undecided, since the lowest states are too close to rank with confidence.", "A distortion to a lower symmetry strains the crystal by up to 0.4% and shifts atoms by up to 0.03 Å, which is averaged out in the structure that is given.", "By the formula's charges, its Pt has four 5d electrons, and in an octahedron spin–orbit coupling usually leaves such an ion with no moment (J = 0). So the real crystal may well have no moments on Pt, and no order of them. In our tests K₂OsBr₆ and Ba₂YIrO₆ kept their moments even with the coupling, though both are really non-magnetic (Warzanowski et al., doi:10.1103/PhysRevB.108.125120, 2023; and Hammerath et al., arXiv:1707.06027, 2017).", "Spin–orbit coupling takes the ground state's largest spin moment from 0.61 to 0.38 μB."]}, "run_times": {"this_property": ["Our DFT code, r²SCAN single point with Bader charges (19 atoms, 392 k-points, spin-polarised): 1.8 min on 16 vCPUs (AMD EPYC)."]}}